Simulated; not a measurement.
{"title": "On α-cristobalite SiO₂(101) with 4.9 F per nm², SiCl₃(CH₃) hands one Cl to one Si atom, and leaves with one of the surface's halogen atoms", "sort": "barrier of a ligand exchange", "process": "A model of a step in thermal atomic layer etching. Materials and reagents are varied systematically, so this pair needn't be a known or workable etch.", "equation": "F* + SiCl₃(CH₃) → Cl* + SiFCl₂(CH₃)", "notation": "A star marks what is bound to the surface. Each gas is the one written molecule, though some would condense or form dimers, as those of Al and Ga do strongly.", "surface": "α-cristobalite SiO₂(101) with 4.9 F per nm². The reacting atom is one of the top Si atoms, chosen for its bonds to F. It starts with 3 O and 1 F as neighbours, of which 1 F is terminal. Only paths that hand the ligand to that atom were searched.", "series": [{"series": "On fluorides and fluorinated surfaces, SiCl₃(CH₃) hands one Cl to a metal atom, and leaves with one of the surface's halogen atoms", "what_changes": "the surface", "here": "α-cristobalite SiO₂(101) with 4.9 F per nm²"}, {"series": "On α-cristobalite SiO₂(101) with 4.9 F per nm², a reagent hands one Cl to one Si atom, and leaves with one of the surface's halogen atoms", "what_changes": "the reagent", "here": "SiCl₃(CH₃)"}, {"series": "On α-cristobalite SiO₂(101) with 4.9 F per nm², a compound of Si hands one Cl to one Si atom, and leaves with one of the surface's halogen atoms", "what_changes": "the ligands that stay", "here": "SiCl₃(CH₃)"}], "method": {"slab": "The slab was cut from the bulk crystal, with two sheets of tetrahedra. Its lowest layers are held at the bulk's places, and their cut bonds are capped with H. Its top was annealed with the learned potential PET-MAD-S 1.6, and r²SCAN+rVV10 then chose among several forms. For this record DFT relaxed all but the 40 held atoms of the slab's 104 (Si₃₂H₈O₅₆F₈), in a periodic cell of 12.86 by 12.86 Å at 99° (1.63 nm²) that is 25 Å high.", "dft": "Plane-wave PAW DFT, with a cutoff of 570 eV (around which the plane waves fade out), the Γ point alone, Gaussian smearing of 0.02 eV and a dipole correction. Each gas is one molecule in a box, at the same cutoff. Structures were converged on r²SCAN+rVV10's own forces, to 0.03 eV/Å unless a doubt says otherwise, by our optimiser, in which a learned potential only chooses the next point. Each energy is then a single point with a search for lower electronic states, magnetic ones included. The values in HSE06-D3(BJ), rev-vdW-DF2, RPBE and ωB97M-V are such single points on r²SCAN+rVV10's structures, and not those methods' own minima or saddles. RPBE has no dispersion term, so can put a state that dispersion binds, as it does a large adsorbed molecule, far too high.", "search": "Paths were searched with the potential PET-MAD (PET-MAD-S 1.6, learned from r²SCAN without spin), with D3(BJ) added. From 3 choices of reacting atoms it relaxed 224 poses with the bonds half made, tried to climb from 33 of them to saddles, and drove the bonds from 20 other starts, and found 29 paths, repeats included. 4 of the lowest paths were then tried in DFT. The record gives one that runs downhill from the gas if there is one, and otherwise the lowest, preferring those without side reactions. Each saddle has a negative curvature in DFT, and was followed down on both sides. A lower path, or another reaction altogether, may exist. Any barrier between the gas and the path's start wasn't searched for in DFT. Where a path's products lie above its saddle, it was ranked mostly by their energy in the potential. The potential also searched for deeper bound states, from about 30 starts in which the ligand had already passed. By the potential, none was deep enough for its rise to the products to exceed the path's largest.", "clusters": "A value “on a cluster” is the slab's in ωB97M-V, plus the named method's less ωB97M-V's on CH6Cl3FO3Si2, which is cut from each structure around the reacting atoms, with H on its 3 cut bonds. A gas is its own cluster. Those runs are the DFT code's, all-electron and scalar-relativistic, with the functionals in x2c-TZVPPall with added diffuse functions, and with no counterpoise correction. CCSD(T) is on restricted Hartree–Fock orbitals, with a frozen core and frozen natural orbitals, in x2c-TZVPPall, and MP2 adds the step to x2c-QZVPPall with diffuse functions, without extrapolating. Whatever the cluster leaves out, such as most of a molecule's binding by dispersion, stays the hybrid's. As a test of the cut, the change from r²SCAN+rVV10 to ωB97M-V in the barrier differs by 0.02 eV between cluster and slab, or 1% of that value.", "zero_point_terms": "They are harmonic, from the vibrations of 13 atoms at and around the reacting bonds, with all the others held.", "warnings": "The optimiser's points go through the program's interface for dynamics, which can warn of a trajectory's energy whenever the search jumps to an unrelated structure. A real change of electronic state at a given structure shows against its single point, and is then listed as a doubt."}, "known_errors": ["This sort missed our check against the temperatures at which chlorosilanes begin to exchange Cl for F on fluoride powders, which tests only an order. Over 14 cases, the path's highest point over the free reagent in r²SCAN+rVV10 put 16 of 22 like pairs (73%) in the measured order, where the mark was 75% and chance gives 50%. No other reagent or sort of surface was tested. Si(CH₃)₄, which doesn't react, lay above SiCl₄ on 5 of the 5 fluorides that have both values, where the mark was 5 of 6. No single step's measured barrier was found.", "A search with twice the effort and another seed led DFT to a highest saddle or a product over 0.1 eV lower in 8 of 28 repeated cases (by up to 1.19 eV), and to another sort of outcome in 3. On bare oxides alone, it found a lower one in 4 of 7. A finer k-mesh changed 14 cases' energies by 0.003 eV on average (0.4% of their mean size), and by at most 0.01.", "Molecules and crystals passed our check of the changes between like cases, against measured or tabulated enthalpies, which include the vibrations that these energies lack. r²SCAN+rVV10's mean errors, with their shares of the enthalpies' mean size, were 0.17 eV (5%) for 19 sublimations of halides, 0.10 eV (9%) for 13 gaseous dimers and adducts, 0.31 eV (33%) for 9 gas reactions that each exchange two to four F for Cl (half of it from InF₃ alone) and 0.33 eV (35%) for 4 reactions that form gaseous acetylacetonates. In the first two groups its values mostly lie above the enthalpies. On r²SCAN+rVV10's structures the four shares were 4, 8, 50 and 52% in HSE06-D3(BJ); 11, 10, 39 and 46% in rev-vdW-DF2; 43, 42, 41 and 53% in RPBE; 4, 5, 35 and 24% in ωB97M-V.", "Energies are electronic ones, extrapolated to no smearing, with no zero-point, thermal or entropy terms and no spin–orbit coupling. They hold for this slab and coverage, and the slab's size wasn't varied for this case."], "reacting_bonds": {"site_and_mechanism": "Si goes to a terminal F of the same Si atom", "bonds_to_form": ["Cl107–Si82", "Si105–F102"], "bonds_to_break": ["Si105–Cl107"], "bonds_free_to_break_or_stay": ["F102–Si82"]}, "outcome": "One saddle was found on the path.", "values": [{"quantity": "barrier", "definition": "The energy of the saddle less that of the adsorbed complex. The path itself starts 0.07 eV above the latter, and no barrier between those two was calculated.", "eV": {"r²SCAN+rVV10": 2.07, "CCSD(T) on a cluster": 2.25, "HSE06-D3(BJ)": 2.1, "rev-vdW-DF2": 1.97, "RPBE": 2.26, "ωB97M-V": 2.06}, "agreement": "The slab's 4 methods with dispersion span 0.13 eV, or 6% of r²SCAN+rVV10's value.", "zero_point_term_to_add_eV": {"r²SCAN+rVV10": -0.01}}, {"quantity": "saddle's energy from the gas", "definition": "The energy of the saddle less that of the reactants apart. It's negative where the saddle lies below the gas's level.", "eV": {"r²SCAN+rVV10": 1.68, "CCSD(T) on a cluster": 1.86, "HSE06-D3(BJ)": 1.66, "rev-vdW-DF2": 1.66, "RPBE": 2.49, "ωB97M-V": 1.65}, "agreement": "The slab's 4 methods with dispersion agree on the sign, and span 0.03 eV, or 2% of r²SCAN+rVV10's value. RPBE, without dispersion, has the same sign as r²SCAN+rVV10.", "zero_point_term_to_add_eV": {"r²SCAN+rVV10": 0.0}}, {"quantity": "reverse barrier", "definition": "The energy of the saddle less that of the path's end.", "eV": {"r²SCAN+rVV10": 1.96, "CCSD(T) on a cluster": 2.12, "HSE06-D3(BJ)": 1.99, "rev-vdW-DF2": 1.88, "RPBE": 2.25, "ωB97M-V": 1.95}, "agreement": "The slab's 4 methods with dispersion span 0.11 eV, or 6% of r²SCAN+rVV10's value.", "zero_point_term_to_add_eV": {"r²SCAN+rVV10": -0.01}}, {"quantity": "largest rise", "definition": "Each method's own largest rise from one state to a later one, between the reactants and the products, among the states that it calculated. In r²SCAN+rVV10 it's from the adsorbed complex to the saddle.", "eV": {"r²SCAN+rVV10": 2.07, "CCSD(T) on a cluster": 2.25, "HSE06-D3(BJ)": 2.1, "rev-vdW-DF2": 1.97, "RPBE": 2.49, "ωB97M-V": 2.06}, "agreement": "The slab's 4 methods with dispersion span 0.13 eV, or 6% of r²SCAN+rVV10's value.", "zero_point_term_to_add_eV": {"r²SCAN+rVV10": -0.01}}, {"quantity": "adsorption energy", "definition": "The energy of the adsorbed complex less that of the reactants apart. It's negative where the gas binds, before it reacts. Only places near the reacting sites were searched.", "eV": {"r²SCAN+rVV10": -0.39, "CCSD(T) on a cluster": -0.39, "HSE06-D3(BJ)": -0.44, "rev-vdW-DF2": -0.31, "RPBE": 0.23, "ωB97M-V": -0.4}, "agreement": "The slab's 4 methods with dispersion agree on the sign, and span 0.13 eV, or 33% of r²SCAN+rVV10's value. RPBE, without dispersion, has the opposite sign to r²SCAN+rVV10.", "zero_point_term_to_add_eV": {"r²SCAN+rVV10": 0.01}}, {"quantity": "reaction energy", "definition": "The energy of the products apart less that of the reactants apart. It's negative where the step releases energy. The surface after was relaxed from this path's end, and may not be in its lowest form.", "eV": {"r²SCAN+rVV10": 0.02, "CCSD(T) on a cluster": 0.03, "HSE06-D3(BJ)": 0.0, "rev-vdW-DF2": 0.01, "RPBE": 0.07, "ωB97M-V": 0.0}, "agreement": "The slab's 4 methods with dispersion span 0.02 eV.", "zero_point_term_to_add_eV": {"r²SCAN+rVV10": -0.01}}, {"quantity": "reaction energy before anything leaves", "definition": "The energy of the path's end less that of the reactants apart.", "eV": {"r²SCAN+rVV10": -0.28, "CCSD(T) on a cluster": -0.27, "HSE06-D3(BJ)": -0.33, "rev-vdW-DF2": -0.22, "RPBE": 0.24, "ωB97M-V": -0.3}, "agreement": "The slab's 4 methods with dispersion agree on the sign, and span 0.11 eV, or 39% of r²SCAN+rVV10's value. RPBE, without dispersion, has the opposite sign to r²SCAN+rVV10.", "zero_point_term_to_add_eV": {"r²SCAN+rVV10": 0.0}}, {"quantity": "desorption energy of what leaves", "definition": "The energy of the products apart less that of the path's end. It includes the surface's relaxation afterwards, and no barrier to it was searched for.", "eV": {"r²SCAN+rVV10": 0.3, "CCSD(T) on a cluster": 0.3, "HSE06-D3(BJ)": 0.33, "rev-vdW-DF2": 0.23, "RPBE": -0.17, "ωB97M-V": 0.3}, "agreement": "The slab's 4 methods with dispersion agree on the sign, and span 0.10 eV, or 33% of r²SCAN+rVV10's value. RPBE, without dispersion, has the opposite sign to r²SCAN+rVV10.", "zero_point_term_to_add_eV": {"r²SCAN+rVV10": -0.01}}], "rate_constants": {"about": "log₁₀ of rates in s⁻¹ over one saddle at one site, by harmonic transition-state theory. Each takes its method's energies, and r²SCAN+rVV10's quantum vibrations of the atoms that the zero-point terms cover, with those under 50 cm⁻¹ raised to that. The spread is that of the methods with dispersion. It isn't the whole error, since tunnelling, other paths, anharmonic motion and the other atoms' entropy are left out. None is given where a barrier is too low for the theory, or from a molecule that the method binds by under 3kT. They haven't been checked against measurements, and aren't rates of growth or etching.", "tables": [{"of": "From the gas over the saddle. It's for a free site and an ideal gas at 1 Torr, and holds while adsorbed molecules mostly desorb again. None is given where they would mostly fill the site.", "rates": [{"celsius": 150, "log10_per_second": {"r²SCAN+rVV10": -20.3, "CCSD(T) on a cluster": -22.4, "HSE06-D3(BJ)": -20.0, "rev-vdW-DF2": -20.0, "RPBE": -29.9, "ωB97M-V": -19.9}, "spread_in_decades": 2.5}, {"celsius": 250, "log10_per_second": {"r²SCAN+rVV10": -16.3, "CCSD(T) on a cluster": -18.0, "HSE06-D3(BJ)": -16.1, "rev-vdW-DF2": -16.1, "RPBE": -24.1, "ωB97M-V": -16.0}, "spread_in_decades": 2.0}, {"celsius": 350, "log10_per_second": {"r²SCAN+rVV10": -13.6, "CCSD(T) on a cluster": -15.0, "HSE06-D3(BJ)": -13.4, "rev-vdW-DF2": -13.4, "RPBE": -20.1, "ωB97M-V": -13.3}, "spread_in_decades": 1.7}]}, {"of": "From the adsorbed complex over the saddle. The molecule can desorb instead, so this doesn't rank gases by how readily they react.", "rates": [{"celsius": 150, "log10_per_second": {"r²SCAN+rVV10": -12.9, "CCSD(T) on a cluster": -15.1, "HSE06-D3(BJ)": -13.3, "rev-vdW-DF2": -11.8, "RPBE": null, "ωB97M-V": -12.8}, "spread_in_decades": 3.3}, {"celsius": 250, "log10_per_second": {"r²SCAN+rVV10": -8.2, "CCSD(T) on a cluster": -10.0, "HSE06-D3(BJ)": -8.5, "rev-vdW-DF2": -7.3, "RPBE": null, "ωB97M-V": -8.1}, "spread_in_decades": 2.7}, {"celsius": 350, "log10_per_second": {"r²SCAN+rVV10": -5.1, "CCSD(T) on a cluster": -6.5, "HSE06-D3(BJ)": -5.3, "rev-vdW-DF2": -4.3, "RPBE": null, "ωB97M-V": -5.0}, "spread_in_decades": 2.2}]}, {"of": "Backwards from the path's end over the saddle. The molecule can desorb instead, so this doesn't rank gases by how readily they react.", "rates": [{"celsius": 150, "log10_per_second": {"r²SCAN+rVV10": -11.9, "CCSD(T) on a cluster": -13.9, "HSE06-D3(BJ)": -12.3, "rev-vdW-DF2": -10.9, "RPBE": null, "ωB97M-V": -11.8}, "spread_in_decades": 3.0}, {"celsius": 250, "log10_per_second": {"r²SCAN+rVV10": -7.5, "CCSD(T) on a cluster": -9.1, "HSE06-D3(BJ)": -7.8, "rev-vdW-DF2": -6.7, "RPBE": null, "ωB97M-V": -7.4}, "spread_in_decades": 2.4}, {"celsius": 350, "log10_per_second": {"r²SCAN+rVV10": -4.5, "CCSD(T) on a cluster": -5.8, "HSE06-D3(BJ)": -4.7, "rev-vdW-DF2": -3.8, "RPBE": null, "ωB97M-V": -4.4}, "spread_in_decades": 2.0}]}]}, "states": {"about": "All of these are r²SCAN+rVV10's, unless a key names another method. An atom's number is its place in the cell, and a bonded neighbour is any atom within about 1.3 times the sum of the covalent radii, which at a saddle can be a mere contact. Energies count from the surface before the step, with any arriving gas far away. An imaginary wavenumber is from DFT's curvature along a direction that the optimiser's model gave, so its size is a lower limit. Stiff vibrations are the harmonic ones above 1300 cm⁻¹, of the atoms around the reacting bonds alone. A slab's gap and edges are those of the whole thin slab at its k-points, surface states and underside included, so they aren't the material's own. Where a molecule has no bound empty level, its LUMO is a state of its box. The dipole is the whole cell's, and is positive where its positive end is on top.", "in_order": [{"state": "the surface before the step", "is": "a minimum", "lengths_Å": {"F102–Si82": 1.57}, "bonded_neighbours_Å": {"Si82": "F102 1.57, O86 1.61, O80 1.61, O58 1.62", "F102": "Si82 1.57"}, "bader_charges_e": {"Si82": 3.37, "F102": -0.86}, "gap_eV": {"r²SCAN+rVV10": 7.07, "HSE06-D3(BJ)": 8.23}, "band_edges_from_the_vacuum_eV": {"r²SCAN+rVV10": {"highest_filled": -9.39, "lowest_empty": -2.32}, "HSE06-D3(BJ)": {"highest_filled": -10.29, "lowest_empty": -2.06}}, "dipole_e_Å": -1.07}, {"state": "the arriving gas", "is": "a molecule of SiCH₃Cl₃", "lengths_Å": {"Si105–Cl107": 2.04}, "stiff_vibrations_per_cm": [1443, 1444, 3043, 3127, 3128], "bonded_neighbours_Å": {"Si105": "C109 1.84, Cl107 2.04, Cl106 2.04, Cl108 2.04", "Cl107": "Si105 2.04"}, "bader_charges_e": {"Si105": 2.99, "Cl107": -0.78}, "homo_lumo_gap_eV": {"r²SCAN+rVV10": 7.48, "HSE06-D3(BJ)": 8.03}}, {"state": "the adsorbed complex", "is": "a minimum off the path, the lowest that was found with the gas whole, which may lie at another site", "energy_eV": -0.39, "lengths_Å": {"Si105–Cl107": 2.04, "Cl106–Si81": 3.6, "Cl106–Si75": 3.75}, "stiff_vibrations_per_cm": [1441, 1446, 3039, 3129, 3135], "bonded_neighbours_Å": {"Si75": "F99 1.57, O72 1.61, O66 1.61, O51 1.61", "Si81": "F101 1.57, O85 1.61, O78 1.61, O57 1.62", "Si105": "C109 1.83, Cl107 2.04, Cl108 2.04, Cl106 2.05", "Cl106": "Si105 2.05", "Cl107": "Si105 2.04"}, "bader_charges_e": {"Si75": 3.37, "Si81": 3.37, "Si105": 2.99, "Cl106": -0.77, "Cl107": -0.77, "sum over the atoms from the gas": 0.02}, "gap_eV": {"r²SCAN+rVV10": 6.17, "HSE06-D3(BJ)": 7.08}, "dipole_e_Å": -0.8}, {"state": "the path's start", "is": "a minimum", "energy_eV": -0.32, "lengths_Å": {"Cl107–Si82": 3.62, "Si105–F102": 3.73, "Si105–Cl107": 2.05, "F102–Si82": 1.57}}, {"state": "the saddle", "is": "a saddle", "energy_eV": 1.68, "lengths_Å": {"Cl107–Si82": 2.39, "Si105–F102": 1.89, "Si105–Cl107": 2.43, "F102–Si82": 1.75}, "angles_deg": {"Si105–Cl107–Si82": 85, "F102–Si82–Cl107": 75, "Cl107–Si105–F102": 71, "Si82–F102–Si105": 128}, "imaginary_wavenumber_per_cm": 117, "stiff_vibrations_per_cm": [1435, 1442, 3047, 3132, 3150], "bonded_neighbours_Å": {"Si82": "O80 1.61, O86 1.62, O58 1.65, F102 1.75, Cl107 2.39", "F102": "Si82 1.75, Si105 1.89", "Si105": "C109 1.84, F102 1.89, Cl106 2.03, Cl108 2.08, Cl107 2.43", "Cl107": "Si82 2.39, Si105 2.43"}, "bader_charges_e": {"Si82": 3.33, "F102": -0.91, "Si105": 2.96, "Cl107": -0.72}, "gap_eV": {"r²SCAN+rVV10": 5.88, "HSE06-D3(BJ)": 6.77}, "dipole_e_Å": -0.79}, {"state": "the path's end", "is": "a minimum", "energy_eV": -0.28, "lengths_Å": {"Cl107–Si82": 2.02, "Si105–F102": 1.59, "Si105–Cl107": 4.28, "F102–Si82": 4.93}, "stiff_vibrations_per_cm": [1439, 1442, 3043, 3127, 3130], "bonded_neighbours_Å": {"Si82": "O86 1.61, O80 1.61, O58 1.62, Cl107 2.02", "F102": "Si105 1.59", "Si105": "F102 1.59, C109 1.83, Cl106 2.03, Cl108 2.03", "Cl107": "Si82 2.02"}, "bader_charges_e": {"Si82": 3.3, "F102": -0.87, "Si105": 3.1, "Cl107": -0.77}, "gap_eV": {"r²SCAN+rVV10": 6.32, "HSE06-D3(BJ)": 7.25}, "dipole_e_Å": -0.79}, {"state": "the surface after the step", "is": "a minimum", "lengths_Å": {"Cl107–Si82": 2.01}, "bonded_neighbours_Å": {"Si82": "O86 1.61, O80 1.61, O58 1.62, Cl107 2.01", "Cl107": "Si82 2.01"}, "bader_charges_e": {"Si82": 3.3, "Cl107": -0.77}, "gap_eV": {"r²SCAN+rVV10": 6.83, "HSE06-D3(BJ)": 7.82}, "band_edges_from_the_vacuum_eV": {"r²SCAN+rVV10": {"highest_filled": -9.06, "lowest_empty": -2.23}, "HSE06-D3(BJ)": {"highest_filled": -9.79, "lowest_empty": -1.97}}, "dipole_e_Å": -0.99}, {"state": "the leaving gas", "is": "a molecule of SiCH₃Cl₂F", "lengths_Å": {"Si105–F102": 1.58}, "stiff_vibrations_per_cm": [1445, 1447, 3041, 3124, 3131], "bonded_neighbours_Å": {"F102": "Si105 1.58", "Si105": "F102 1.58, C109 1.83, Cl108 2.03, Cl106 2.03"}, "bader_charges_e": {"F102": -0.87, "Si105": 3.1}, "homo_lumo_gap_eV": {"r²SCAN+rVV10": 7.92, "HSE06-D3(BJ)": 8.29}}]}, "structures": {"about": "Positions in Å of the reacting groups and the atoms that hold them, with the vacuum along +z. The minima and saddles are r²SCAN+rVV10's. The slab is periodic in its plane, so two bonded atoms may be printed a cell apart.", "the path's start": "O58 3.66 1.53 11.72; O80 2.20 3.57 12.39; Si82 3.51 2.73 12.80; O86 4.81 3.66 12.83; F102 3.32 2.11 14.23; Si105 2.25 4.54 16.84; Cl106 3.82 3.69 17.83; Cl107 3.01 5.43 15.15; Cl108 0.96 3.08 16.29; C109 1.42 5.80 17.88; H110 1.05 5.35 18.80; H111 2.11 6.61 18.13; H112 0.56 6.22 17.34", "the saddle": "O58 3.67 1.54 11.80; O80 2.18 3.52 12.36; Si82 3.49 2.76 12.91; O86 4.92 3.50 12.79; F102 3.02 1.57 14.10; Si105 2.44 1.87 15.88; Cl106 4.10 1.65 17.01; Cl107 3.25 3.98 14.95; Cl108 1.66 -0.05 15.79; C109 1.00 2.82 16.52; H110 0.43 2.19 17.21; H111 1.33 3.73 17.02; H112 0.34 3.10 15.70", "the path's end": "O58 3.66 1.60 11.68; O80 2.17 3.61 12.39; Si82 3.48 2.76 12.80; O86 4.77 3.72 12.84; F102 0.92 -0.93 14.83; Si105 0.63 -0.98 16.39; Cl106 2.28 -1.76 17.27; Cl107 3.22 1.93 14.62; Cl108 -0.94 -2.25 16.64; C109 0.24 0.70 17.02; H110 -0.01 0.66 18.08; H111 1.09 1.36 16.88; H112 -0.61 1.12 16.47"}, "run_times": ["search for a molecule's low forms with the learned potential OrbMol-v2, 2 runs (8 atoms): 15 to 17 s each on 8 vCPUs (AMD EPYC, Intel Xeon).", "search for the step's paths with the learned potential PET-MAD and D3(BJ) (112 atoms): 1,687 s on 16 vCPUs (Intel Xeon).", "r²SCAN+rVV10 relaxation, with the learned potential PET-MAD choosing the steps, 7 runs (104 to 112 atoms): 36 to 149 s each on 16 vCPUs (AMD EPYC, Intel Xeon).", "r²SCAN+rVV10 single point, with a search for lower electronic states, 10 runs (104 to 112 atoms): 45 to 205 s each on 16 vCPUs (AMD EPYC, Intel Xeon).", "r²SCAN+rVV10 relaxation of a molecule in the DFT code, with the learned potential PET-MAD choosing the steps, 3 runs (8 atoms): 42 to 61 s each on 8 vCPUs (AMD EPYC, Intel Xeon).", "r²SCAN+rVV10 single point of a molecule in the DFT code, with a search for lower electronic states, 5 runs (8 atoms): 48 to 70 s each on 8 vCPUs (AMD EPYC, Intel Xeon).", "r²SCAN+rVV10 search for saddles and their ends in the DFT code, with the learned potential PET-MAD choosing the steps (112 atoms): 1,589 s on 16 vCPUs (Intel Xeon).", "rev-vdW-DF2 single point of a molecule in the DFT code, with a search for lower electronic states, 4 runs (8 atoms): 36 to 59 s each on 8 vCPUs (AMD EPYC, Intel Xeon).", "RPBE single point of a molecule in the DFT code, with a search for lower electronic states, 4 runs (8 atoms): 16 to 33 s each on 8 vCPUs (AMD EPYC, Intel Xeon).", "HSE06-D3(BJ) single point of a molecule in the DFT code, with a search for lower electronic states, 4 runs (8 atoms): 39 to 56 s each on 8 vCPUs (AMD EPYC, Intel Xeon).", "ωB97M-V single point of a molecule in the DFT code, with a search for lower electronic states, 2 runs (8 atoms): 170 to 229 s each on 8 vCPUs (AMD EPYC, Intel Xeon).", "rev-vdW-DF2 single point, with a search for lower electronic states, 3 runs (104 atoms): 32 to 58 s each on 16 vCPUs (AMD EPYC).", "RPBE single point, with a search for lower electronic states, 3 runs (104 atoms): 19 to 37 s each on 16 vCPUs (AMD EPYC).", "HSE06-D3(BJ) single point, with a search for lower electronic states, 2 runs (104 atoms): 16 to 18 s each on one H200.", "ωB97M-V single point, with a search for lower electronic states, 2 runs (104 atoms): 29 to 30 s each on one H200.", "rev-vdW-DF2 single points on 4 structures in the DFT code, with a search for lower electronic states (112 atoms): 647 s on 16 vCPUs (Intel Xeon).", "RPBE single points on 4 structures in the DFT code, with a search for lower electronic states (112 atoms): 109 s on 16 vCPUs (AMD EPYC).", "HSE06-D3(BJ) single points on 4 structures in the DFT code, with a search for lower electronic states (112 atoms): 57 s on one H100.", "ωB97M-V single points on 4 structures in the DFT code, with a search for lower electronic states (112 atoms): 113 s on one H100.", "r²SCAN+rVV10 force constants by finite differences in the DFT code, 5 runs (104 to 112 atoms): 197 to 1,434 s each on 16 vCPUs (AMD EPYC, AMD EPYC 9755, Intel Xeon).", "r²SCAN+rVV10 force constants by finite differences in the DFT code, 2 runs (8 atoms): 338 to 349 s each on 8 vCPUs (Intel Xeon).", "search for bound states with the learned potential PET-MAD and D3(BJ) (112 atoms): 263 s on 16 vCPUs (AMD EPYC).", "HSE06-D3(BJ) single point, with a search for lower electronic states (104 atoms): 127 s on 16 vCPUs (AMD EPYC).", "ωB97M-V single point, with a search for lower electronic states (104 atoms): 360 s on 16 vCPUs (AMD EPYC).", "search for low forms with the learned potential PET-MAD and D3(BJ) (104 atoms): 664 s on 16 vCPUs (AMD EPYC).", "r²SCAN+rVV10 relaxation of a molecule in the DFT code, with the learned potential OrbMol-v2 choosing the steps, 2 runs (8 atoms): 35 to 36 s each on 16 vCPUs (AMD EPYC).", "a run of the DFT code that needed more memory, 2 runs (8 atoms): 96 to 100 s each on 8 vCPUs (AMD EPYC).", "ωB97M-V single point of a molecule in the DFT code, with a search for lower electronic states, 2 runs (8 atoms): 15 to 22 s each on one H200.", "single points of a molecule or a capped cluster in HSE06-D3(BJ), ωB97M-V, r²SCAN+rVV10, in a triple-zeta basis, in the DFT code, 7 runs (8 to 16 atoms): 5 to 27 s each on 8 vCPUs (AMD EPYC, Intel Xeon).", "CCSD(T) of a molecule or a capped cluster in a triple-zeta basis, with MP2 in a quadruple-zeta one, in the DFT code, 4 runs (8 atoms): 16 to 49 s each on 8 vCPUs (AMD EPYC, Intel Xeon).", "CCSD(T) of a molecule or a capped cluster in a triple-zeta basis, with MP2 in a quadruple-zeta one, in the DFT code, 3 runs (16 atoms): 35 to 54 s each on 32 vCPUs (AMD EPYC)."]}